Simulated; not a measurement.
{"formula": "Na2NpSnO6", "space_group": "P2_1/c", "property": "Bader charges", "method": {"name": "r²SCAN+U (U = 1 eV on Np), with Bader's analysis of the density", "program": "our DFT code", "known_error": "In our tests on over 100 crystals, our DFT code's and VASP's mean charges of an element differed by 0.01 e in the median, and by about 0.3 e at most, in perchlorates, where our DFT code's match a calculation with all the electrons."}, "notes": ["A Bader charge is not an oxidation state: in a salt it's usually smaller, and in an alloy it also counts how the atoms share the space.", "Our own script averages the atoms' charges, and gives any maximum of the density on a bond between two like atoms of a non-metal or metalloid to those atoms.", "The values leave out spin–orbit coupling.", "The remaining notes are on the crystal's structure and ground state.", "The ground state's moments on neptunium are the spins alone, without the orbital moments that spin–orbit coupling brings. The real moments on neptunium, and their order, may be quite different, or they may vanish.", "With spin–orbit coupling a gap in r²SCAN+U is usually too narrow, so it needn't be nearer the real one than the gap without.", "r²SCAN+U can choose the wrong magnetic order, or give one to a crystal that really has none."], "structure": {"cell": {"a": 5.584, "b": 5.698, "c": 9.732, "beta": 124.9}, "sites": [["Na", "4e", 0.2591, 0.0375, 0.7506], ["Np", "2a", 0, 0, 0], ["Sn", "2d", 0.5, 0, 0.5], ["O", "4e", 0.1602, 0.0264, 0.2503], ["O", "4e", 0.25, 0.7057, 0.0471], ["O", "4e", 0.3433, 0.2056, 0.0461]], "relaxed_in": "r²SCAN+U (U = 1 eV on Np)", "starting_structure": "a calculated one from the Alexandria database"}, "values": {"mean_charges_e": {"Na": 0.89, "Np": 2.86, "Sn": 2.6, "O": -1.21}, "mean_basin_volumes_Å3": {"Na": 8.2, "Np": 13.9, "Sn": 9.9, "O": 14.5}}, "ground_state": {"method": "r²SCAN+U", "program": "our DFT code", "energy_above_hull_meV_per_atom": 33, "magnetic_order": "antiferromagnetic"}, "run_times": {"this_property": ["Our DFT code, r²SCAN+U single point with Bader charges (20 atoms, 150 k-points, spin-polarised): 87 s on 16 vCPUs (Intel Xeon)."]}}